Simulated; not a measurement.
{"formula": "Ca2Ni3PdSn4", "space_group": "P-4m2", "property": "optical response and colour of a metal", "method": {"name": "r²SCAN", "program": "dft", "known_error": "In our tests on 21 metals, its reflectance near 633 nm missed the measured one by 4 percentage points in the median, but by 19 to 28 in copper, TiN and AuAl₂, and in an earlier test by 38 in VN."}, "notes": ["The spectrum is that of independent particles, without local fields or spin–orbit coupling. The free electrons' damping isn't calculated, but taken as 0.1 eV. The transitions between bands are smeared by 0.1 eV, and their lifetimes, which would smooth peaks and dips, are left out.", "A reflectance is a flat surface's at normal incidence, and the colour is that of its mirror reflection in daylight. They and ε are means over polarisations. The film is free-standing and has that mean ε, and the sunlight is AM1.5G. The sphere is far smaller than the wavelength, and a value for a range is a mean over photon energy.", "The lowest plasmon is taken as the first energy at which ε₁ rises through zero with an ε₂ under 2, or under 5 if that zero is sharp. The strongest peak of energy loss can lie far higher. Over 8 eV ε₁ often grazes zero, so the plasmon can be many eV wide, and another zero could have counted. Its energy hasn't been tested against measurement."], "structure": {"cell": {"a": 4.428, "c": 10.343}, "sites": [["Ca", "2g", 0, 0.5, 0.2459], ["Ni", "1a", 0, 0, 0], ["Ni", "2g", 0, 0.5, 0.6264], ["Pd", "1b", 0.5, 0.5, 0], ["Sn", "1c", 0.5, 0.5, 0.5], ["Sn", "1d", 0, 0, 0.5], ["Sn", "2g", 0, 0.5, 0.8676]], "relaxed_in": "r²SCAN", "starting_structure": "a calculated one from the Alexandria database"}, "values": {"unscreened_plasma_energy_of_free_electrons_eV": 4.79, "least_unscreened_plasma_energy_over_polarisations_eV": 3.74, "polarisation_of_plasmon_and_onset": "across c", "lowest_plasmon_eV": 13.68, "interband_onset_eV": null, "reflectance_percent": {"450 nm": 42, "550 nm": 53, "633 nm": 61, "650 nm": 63}, "permittivity_at_633_nm": {"ε1": -7.3, "ε2": 10}, "interband_ε2": {"0.5 eV": 94, "0.75 eV": 50, "1 eV": 28, "1.25 eV": 19, "1.5 eV": 19, "2 eV": 9.8, "3 eV": 7.6, "5 eV": 6.2}, "plasmonic_quality_−ε1/ε2_at_633_nm": 0.7, "colour_CIELAB": {"L*": 78, "a*": 3, "b*": 11, "C*": 12}, "sunlight_absorbed_by_an_opaque_piece_percent": 36, "daylight_through_a_10_nm_film_percent": 41, "width_of_hyperbolic_range_eV": 0.0, "absorption_of_a_small_sphere_in_water_um2_per_um3": {"400 to 700 nm": 28, "700 to 1350 nm": 5.5}, "mean_interband_ε2_from_800_to_2500_nm": 38}, "ground_state": {"method": "r²SCAN", "program": "dft", "energy_above_hull_meV_per_atom": 46, "magnetic_order": "none"}, "notes_on_the_results": {"notes": ["The free electrons' plasma energy is 4.79 eV (5.2 across c and 3.7 along c). The plasmon is given for light polarised across c, where the crystal conducts best. That polarisation's ε₁ first rises through zero at 3.32 eV, but with an ε₂ of 7.0 that is too damped to count as a plasmon. The lowest zero that is sharp, or has little loss, is the plasmon at 13.68 eV.", "Up to 8 eV, the mean ε₂ of the transitions between bands has a local peak of 9.6 at 4.2 eV. For light polarised across c, the ε₂ of the transitions between bands is already over 1 at 0.3 eV, the lowest energy that is looked at, so no onset is given. A clear window, in which it stays under 1 just above the plasmon, is looked for only where the plasmon lies under 5 eV.", "At 633 nm, depending on the polarisation, it reflects 58% across c and 67% along c, a contrast of 9 points.", "Between 0.5 and 5 eV, a small sphere of it in water absorbs with its most prominent peak at 3.16 eV, where its cross-section for each volume is 39 μm² per μm³ and ε is −0.80 + 7.8i for the polarisation that absorbs most. By 5 eV that cross-section has risen further, to 75. The sphere's plasmon needs ε₁ near −3.5 and a small ε₂.", "From 5.34 eV to 5.68 eV, ε₁ is negative for one polarisation and positive for another, and that is the widest of several such stretches. But to count as hyperbolic it has to be larger in size than ε₂ in both, and no such range is 0.05 eV wide. Within that stretch it comes nearest at 5.48 eV, where ε is −1.2 + 6.7i across c and 0.47 + 5.5i along c."]}, "run_times": {"this_property": ["r²SCAN single point with independent-particle optics (10 atoms, 294 k-points, 147-point k-mesh for the optics, 167 bands, k·p interpolation between the k-points): 1.9 min on 4 vCPUs (AMD EPYC)."]}}